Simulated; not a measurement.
{"formula": "Sc2SnC", "space_group": "R-3m", "property": "Bader charges", "method": {"name": "r²SCAN, with Bader's analysis of the density", "program": "our DFT code", "known_error": "In our tests on over 100 crystals, our DFT code's and VASP's mean charges of an element differed by 0.01 e in the median, and by about 0.3 e at most, in perchlorates, where our DFT code's match a calculation with all the electrons."}, "notes": ["A Bader charge is not an oxidation state: in a salt it's usually smaller, and in an alloy it also counts how the atoms share the space.", "Our own script averages the atoms' charges, and gives any maximum of the density on a bond between two like atoms of a non-metal or metalloid to those atoms.", "Electrons between the atoms, as in an electride, count as an atom's unless the density has a maximum there.", "The values leave out spin–orbit coupling."], "caution": "The crystal's structure or ground state is in some doubt; see the notes after the results.", "structure": {"cell": {"a": 3.375, "c": 22.225}, "sites": [["Sc", "6c", 0, 0, 0.2211], ["Sn", "3a", 0, 0, 0], ["C", "3b", 0, 0, 0.5]], "relaxed_in": "r²SCAN", "starting_structure": "a calculated one from the Alexandria database"}, "values": {"mean_charges_e": {"Sc": 1.65, "Sn": -1.06, "C": -2.24}, "mean_basin_volumes_Å3": {"Sc": 10.9, "Sn": 33.1, "C": 18.2}}, "ground_state": {"method": "r²SCAN", "program": "our DFT code", "energy_above_hull_meV_per_atom": 10, "magnetic_order": "none"}, "notes_on_the_results": {"notes": ["The remaining notes are on the crystal's structure and ground state.", "The crystal lies 10 meV per atom above another structure of this formula, one from OQMD in space group P6_3/mmc."]}, "run_times": {"this_property": ["Our DFT code, r²SCAN single point with Bader charges (4 atoms, 3,200 k-points): 16 s on 4 vCPUs (Intel Xeon)."]}}